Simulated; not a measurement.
{"series": "The residual resistivity of amorphous Ta–Al–N with about 10 at.% N", "what_changes": "the share of Al, in place of Ta", "about": "These values are gathered from the members' own records, and the series may have further members that aren't given here. A pair of members is compared in the methods that have both. The methods disagree on it if two put it in opposite orders, each by more than any stated margin, and it's otherwise too close to tell if one is within that margin. Signs are counted likewise. A percentage is null where the mean size is within the margin. Agreement between methods doesn't show that they're right.", "quantities": [{"quantity": "the residual resistivity, in µΩ·cm", "methods_and_checks": ["The Kubo–Greenwood formula on plane-wave DFT in VASP, with our own extrapolation from an added scattering rate η to none, in three glasses of about 140 atoms that a learned potential quenched, with their atoms at rest after relaxations by a learned potential and then PBEsol. The cells' scatter leaves a value unsure by several per cent or more, in all the methods alike, so close members' order is unsure. We haven't tested the size of the glass's cell, or the speed of its quench. This method missed its lab check on glasses. r²SCAN (or PBEsol, for one with moments) was off by a factor of 1.5 on average, where our limit for passing is 1.35, against the measured resistivities of 14 amorphous alloys of transition metals with Si, Al or N. It was too low for 12 of them, and sevenfold too low for the richest in Si. It also put two of Ti with Si in the wrong order, among three pairs that differ only in composition. All were of two elements, only one had N, and none had Cu, Ru, Rh, Ir, B, C, O or two transition metals."], "members": [{"member": "17.9 at.% Al", "r²SCAN": 173.0, "PBEsol": 160.0, "LDA": 155.0}, {"member": "35.7 at.% Al", "r²SCAN": 203.0, "PBEsol": 193.0, "LDA": 190.0}, {"member": "54.3 at.% Al", "r²SCAN": 201.0, "PBEsol": 192.0, "LDA": 191.0}], "agreement": {"margin": 10.0, "all methods": {"on_each_member's_sign": {"agree": 3, "disagree": 0}, "on_each_pair's_order": {"agree": 2, "disagree": 0, "too_close_to_tell": 1}}, "PBEsol against r²SCAN": {"on_each_member's_sign": {"agree": 3, "disagree": 0}, "on_each_pair's_order": {"agree": 2, "disagree": 0, "too_close_to_tell": 1}, "mean_difference": -10.7, "mean_absolute_difference_as_percent_of_the_mean_size": 5.5, "mean_absolute_difference_in_changes_between_members_as_percent_of_their_mean_size": 13.3}, "LDA against r²SCAN": {"on_each_member's_sign": {"agree": 3, "disagree": 0}, "on_each_pair's_order": {"agree": 2, "disagree": 0, "too_close_to_tell": 1}, "mean_difference": -13.7, "mean_absolute_difference_as_percent_of_the_mean_size": 7.1, "mean_absolute_difference_in_changes_between_members_as_percent_of_their_mean_size": 26.7}}}]}